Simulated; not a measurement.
{"formula": "Sr4AuN", "space_group": "I4_1/a", "property": "relaxed structure and formation energy", "method": {"name": "r²SCAN", "program": "dft", "known_error": "On alloys and other crystals with few anions or none in our tests, it missed measured formation enthalpies by 0.05 eV per atom and volumes by 1.5% on average. Its competing phases and elements may have used any of our builds. Put on one zero, their energies agreed within 0.13 meV per atom in nine of ten, but about one magnetic run in fifty ended in another state."}, "notes": ["A learned potential took the relaxation's first steps, and DFT finished it. No distortion of lower symmetry was looked for, except any that an order of spins or orbitals brings, so the crystal may be unstable against one.", "The values with spin–orbit coupling rest on a further run, with no atom moved. All the others leave it out.", "The hull is built from a list of measured and predicted phases of these elements, in the same method. Most of those were relaxed by a learned potential and then loosely by DFT, which in a few left the potential's cell as it was.", "In our tests the cohesive energies of 22 transition metals missed by 0.4 eV per atom on average, and a compound carries its elements' errors in proportion.", "The states at the Fermi level are averaged over about 0.1 eV.", "The formation energy is relative to fcc Sr (ferromagnetic in r²SCAN, unlike the real metal; the moments lower that metal by about 8 meV per Sr atom), fcc Au and N₂ molecules.", "Our list of phases has no other structure of this formula, so none was compared."], "structure": {"origin_choice": 2, "cell": {"a": 7.193, "c": 15.477}, "sites": [["Sr", "16f", 0.1562, 0.0038, 0.7036], ["Au", "4a", 0, 0.25, 0.125], ["N", "4b", 0, 0.25, 0.625]], "relaxed_in": "r²SCAN", "before_relaxation": {"source": "a calculated one from the Alexandria database", "space_group": "I4_1/a", "origin_choice": 2, "cell": {"a": 7.232, "c": 15.767}, "sites": [["Sr", "16f", 0.153, 0.0017, 0.7015], ["Au", "4a", 0, 0.25, 0.125], ["N", "4b", 0, 0.25, 0.625]]}}, "values": {"formation_energy_eV_per_atom": -0.535, "energy_above_hull_meV_per_atom": 102, "cohesive_energy_eV_per_atom": 3.1, "band_gap_eV": 0.0, "states_at_fermi_level_per_eV_per_atom": 0.38, "unenhanced_sommerfeld_coefficient_mJ_per_K2_per_mol_of_atoms": 0.9, "density_g_per_cm3": 4.66, "volume_Å3_per_atom": 33.37, "magnetic_order": "none", "formation_energy_with_spin_orbit_eV_per_atom": -0.538, "band_gap_with_spin_orbit_eV": 0.0, "states_at_fermi_level_with_spin_orbit_per_eV_per_atom": 0.4, "dimensions_of_bonding": 3, "is_polar": false, "nearest_neighbours_Å": {"Sr–N": 2.42, "Sr–Au": 3.31}, "neighbours": {"Sr": "1 N at 2.42 Å and 2 Au at 3.31 and 3.41 Å", "Au": "8 Sr (4 at 3.31 and 4 at 3.41 Å) [triangular dodecahedron]", "N": "4 Sr at 2.42 Å [NSr₄ tetrahedron, angles 105 to 120°]"}, "shortest_distances_of_other_pairs_Å": {"Sr–Sr": 3.84}, "lowest_mixture_of_other_formulas": [{"formula": "Sr2Au", "space_group": "Pbca", "share_of_atoms": 0.5, "formation_energy_eV_per_atom": -0.59, "structure_is_by_analogy": true}, {"formula": "Sr2N", "space_group": "R-3m", "share_of_atoms": 0.5, "formation_energy_eV_per_atom": -0.683, "structure_is_from": "the Materials Project"}], "energy_above_that_mixture_meV_per_atom": 102}, "notes_on_the_results": {"notes": ["The relaxation ended with a net 0.29 μB in its cell of 12 atoms, which counts as only a trace, so the final run had no spin.", "With spin–orbit coupling it has no gap, as the last band that the electrons could fill and the next overlap by at least 0.03 eV. Without it there is none, as they overlap by at least 0.04 eV. The two overlaps come from different k-points, so a change in them needn't all be the coupling's. With so many states at the Fermi level, that doesn't mean that it is near a gap."]}, "run_times": {"relaxation_and_ground_state": ["The learned potential PET-MAD, first guess at the structure, which DFT may not use (12 atoms): 13 s on 4 vCPUs (Intel Xeon).", "r²SCAN single point, 3 runs (12 atoms): from 8 s (75 k-points, light settings) to 18 s (32 k-points, spin-polarised) on 4 vCPUs (AMD EPYC), summing to 42 s.", "r²SCAN single point (12 atoms, 245 k-points): 10 s on 16 vCPUs (Intel Xeon).", "r²SCAN relaxation (12 atoms, 128 k-points, spin-polarised, 5 steps): 20 s on 16 vCPUs (AMD EPYC).", "r²SCAN single point with band energies (12 atoms, 128 k-points, bands at 97 k-points): 13 s on 16 vCPUs (Intel Xeon).", "r²SCAN single point with density of states (12 atoms, 4×4×4 k-mesh, 8×8×8 k-mesh for the density of states): 10 s on 16 vCPUs (AMD EPYC).", "r²SCAN+SOC single point with density of states (12 atoms, 4×4×4 k-mesh, 8×8×8 k-mesh for the density of states): 2.1 min on 16 vCPUs (Intel Xeon).", "r²SCAN+SOC single point with band energies (12 atoms, 4×4×4 k-mesh, bands at 10 k-points): 17 s on 16 vCPUs (Intel Xeon).", "Together these used 56 vCPU-minutes."]}}